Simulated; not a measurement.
{"formula": "La3Mg3Ru2", "space_group": "C2/m", "property": "relaxed structure and formation energy", "method": {"name": "r²SCAN", "program": "dft", "known_error": "On alloys and other crystals with few anions or none in our tests, it missed measured formation enthalpies by 0.05 eV per atom and volumes by 1.5% on average. Its competing phases and elements may have used any of our builds. Put on one zero, their energies agreed within 0.13 meV per atom in nine of ten, but about one magnetic run in fifty ended in another state."}, "notes": ["A learned potential took the relaxation's first steps, and DFT finished it. No distortion of lower symmetry was looked for, except any that an order of spins or orbitals brings, so the crystal may be unstable against one.", "The hull is built from a list of measured and predicted phases of these elements, in the same method. Most of those were relaxed by a learned potential and then loosely by DFT, which in a few left the potential's cell as it was.", "In our tests the cohesive energies of 22 transition metals missed by 0.4 eV per atom on average, and a compound carries its elements' errors in proportion.", "The states at the Fermi level are averaged over about 0.1 eV.", "A label such as La1 counts that element's sites, in the structure's order.", "The formation energy is relative to double hcp La, hcp Mg and hcp Ru.", "Our list of phases has no other structure of this formula, so none was compared."], "structure": {"cell": {"a": 15.575, "b": 5.172, "c": 5.17, "beta": 96.93}, "sites": [["La", "2a", 0, 0, 0], ["La", "4i", 0.1703, 0, 0.5629], ["Mg", "2d", 0, 0.5, 0.5], ["Mg", "4i", 0.3615, 0, 0.9691], ["Ru", "4i", 0.2002, 0, 0.119]], "relaxed_in": "r²SCAN", "before_relaxation": {"source": "a calculated one from the Alexandria database", "space_group": "C2/m", "cell": {"a": 15.463, "b": 5.156, "c": 5.244, "beta": 97.81}, "sites": [["La", "2a", 0, 0, 0], ["La", "4i", 0.1705, 0, 0.5775], ["Mg", "2d", 0, 0.5, 0.5], ["Mg", "4i", 0.3626, 0, 0.9639], ["Ru", "4i", 0.1998, 0, 0.1158]]}}, "values": {"formation_energy_eV_per_atom": -0.198, "energy_above_hull_meV_per_atom": 45, "cohesive_energy_eV_per_atom": 3.89, "band_gap_eV": 0.0, "states_at_fermi_level_per_eV_per_atom": 0.82, "unenhanced_sommerfeld_coefficient_mJ_per_K2_per_mol_of_atoms": 1.93, "density_g_per_cm3": 5.56, "volume_Å3_per_atom": 25.84, "magnetic_order": "none", "dimensions_of_bonding": 3, "is_polar": false, "nearest_neighbours_Å": {"La–Ru": 2.4, "Mg–Ru": 2.72, "Mg–Mg": 3.28}, "neighbours": {"La1": "2 Ru at 3.11 Å, 8 Mg (4 at 3.36 and 4 at 3.66 Å) and 4 La at 3.69 Å", "La2": "4 Ru (1 at 2.40, 1 at 2.86 and 2 at 3.56 Å, the nearest two 160° apart), 7 Mg at 3.43 to 3.76 Å and 4 La (2 at 3.69 and 2 at 3.70 Å)", "Mg1": "4 Mg (2 at 3.28 and 2 at 3.43 Å) and 8 La (4 at 3.66 and 4 at 3.69 Å) [cuboctahedron]", "Mg2": "3 Ru (1 at 2.72 and 2 at 2.78 Å), 2 Mg at 3.28 and 3.43 Å and 3 La (2 at 3.36 and 1 at 3.43 Å)", "Ru": "5 La (1 at 2.40, 2 at 2.86 to 3.11 and 2 at 3.56 Å), 3 Mg (1 at 2.72 and 2 at 2.78 Å) and 2 Ru at 3.33 Å"}, "lowest_mixture_of_other_formulas": [{"formula": "La5Mg2Ru3", "space_group": "I2_13", "share_of_atoms": 0.5, "formation_energy_eV_per_atom": -0.284, "structure_is_by_analogy": true}, {"formula": "LaMg2Ru", "space_group": "Pnma", "share_of_atoms": 0.4, "formation_energy_eV_per_atom": -0.213, "structure_is_by_analogy": true}, {"formula": "LaMg3", "space_group": "Fm-3m", "share_of_atoms": 0.1, "formation_energy_eV_per_atom": -0.152, "structure_is_from": "the Materials Project"}], "energy_above_that_mixture_meV_per_atom": 45}, "notes_on_the_results": {"notes": ["No lower state came from starting with parallel or opposed spins. The first, coarse run had moments, which died in the relaxation."]}, "run_times": {"relaxation_and_ground_state": ["The learned potential PET-MAD, first guess at the structure, which DFT may not use (8 atoms): 11 s on 4 vCPUs (AMD EPYC).", "r²SCAN single point, 12 runs: from 12 s (8 atoms, 192 k-points, light settings) to 2.1 min (8 atoms, 192 k-points, spin-polarised, light settings) on 4 vCPUs, summing to 9.8 min.", "r²SCAN relaxation, 2 runs (8 atoms, 200 k-points, spin-polarised, 8 steps): 3.0 to 3.8 min each on 4 vCPUs (Intel Xeon 6975P-C).", "r²SCAN single point with band energies (8 atoms, 240 k-points, bands at 311 k-points): 96 s on 4 vCPUs (AMD EPYC 7R43).", "Together these used 74 vCPU-minutes."]}}